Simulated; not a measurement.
{"formula": "Ag6Au2In", "space_group": "C2/c", "property": "Mössbauer parameters", "of": {"nucleus": "197Au"}, "method": {"name": "r²SCAN", "program": "dft", "known_error": "Those of linear gold(I) were 11 to 38% too small, and those of square-planar gold(III) up to 1.9 mm/s off, most of all where the measured one is near zero."}, "notes": ["Spin–orbit coupling is left out, which can move the gradients at and beside Au and In. In our tests it moved some heavy elements' by next to nothing, and Bi's in Bi₂Se₃ by over half."], "values": {"sites": {"Au": {"isomer_shift_mm_per_s": null, "quadrupole_splitting_mm_per_s": -0.13, "Vzz_1e21_V_per_m2": -1.27, "asymmetry": 0.15, "Vzz_axis": "at 75° to its shortest bond (to In)"}}}, "structure": {"cell": {"a": 10.668, "b": 9.903, "c": 7.575, "beta": 125.95}, "sites": [["Ag", "8f", 0.0473, 0.1276, 0.4702], ["Ag", "8f", 0.1072, 0.3971, 0.192], ["Ag", "8f", 0.2292, 0.3567, 0.6331], ["Au", "8f", 0.1781, 0.1089, 0.9279], ["In", "4e", 0, 0.6547, 0.25]], "relaxed_in": "r²SCAN", "starting_structure": "a calculated one from the Alexandria database"}, "ground_state": {"method": "r²SCAN", "program": "dft", "energy_above_hull_meV_per_atom": 49, "magnetic_order": "none"}, "notes_on_the_results": {"notes": ["The parameters are for atoms at rest. Velocities are for the γ ray of 77.3 keV. The splitting has the sign of eQVzz, for the ground level's tabulated quadrupole moment Q of +547 mb (Stone, IAEA, INDC(NDS)-0833, 2021).", "At Au the isomer shift comes out as +1.51 mm/s.", "At Au, a coarser mesh of k-points changes the quadrupole splitting by 0.03 mm/s.", "By Löwdin's projections in the DFT code, Au's d orbitals hold 9.76 electrons, and dxy + dx²−y² − (dxz + dyz)/2 − dz² is +0.01, with z along the axis of Vzz. These counts move charge from anions to cations, so they compare only between sites with like neighbours, and to about 0.03 electron. A positive imbalance makes Vzz more positive, but uneven p orbitals, which aren't counted, often outweigh it.", "The isomer shift is against a source in Pt, from the density at the nucleus by a straight line that is fitted to the measured shifts of 12 sites. It misses those by nearly a fifth of their range, so the shift isn't given as a value."]}, "run_times": {"this_property": ["r²SCAN single point with electric field gradients (18 atoms, 600 k-points): 80 s on 16 vCPUs (Intel Xeon).", "r²SCAN single point with electric field gradients on a coarser k-mesh as a check (18 atoms, 294 k-points): 30 s on 16 vCPUs (Intel Xeon).", "r²SCAN single point (18 atoms, 294 k-points): 63 s on 16 vCPUs (Intel Xeon).", "Together these used 46 vCPU-minutes."]}}